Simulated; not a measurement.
{"fragment": "cyclo[C(CH2CH3)CH2CH2CHCH]", "formula": "C7H11", "face": "Ru(10-11)", "about": "Part of a network of reactions for the thermal atomic layer deposition of Ru on itself. The slab was cut from the crystal at rev-vdW-DF2's lattice (a = 2.711, c = 4.276 Å), and is 6.5 Å thick, with its lowest 50% of atoms held. In rev-vdW-DF2 its surface energy is 10% above that of the lowest face that was tried, (0001). In rev-vdW-DF2's tests of this slab with Cl, CO and an adatom, a finer k-mesh than the energies' moved an energy of adsorption by up to 0.02 eV (1.0%), a wider cell (where the site was the same) by 0.008 eV (0.4%), and more held layers by 0.09 eV (4.8%), where the percentages are of those energies' mean size.", "method": "Plane-wave PAW DFT. rev-vdW-DF2 made the structures and vibrations, from starts that learned potentials proposed, and r²SCAN+rVV10, optB88-vdW and RPBE are single points on those structures. optB88-vdW is close kin to rev-vdW-DF2, so their agreement shows little, and RPBE has no dispersion, so it binds large fragments too weakly. A star marks what is adsorbed. Each fragment is alone in its cell on a clean face, where a film that grows is crowded and rough. Energies are electronic, with no zero-point energy unless they say so. The slab is Ru56, with its lowest 28 atoms held, in a cell of 0.93 nm² by 25 Å, with a dipole correction. Its k-mesh is 2×2 shifted for structures and 3×3 for energies, which are extrapolated from a Gaussian smearing of 0.2 eV. Each energy had a search for lower electronic states. rev-vdW-DF2's also tested for a magnet, and the other methods have spin only where it found one. Free molecules and solids were relaxed in rev-vdW-DF2 too, in cells and meshes of their own, and each method has one cutoff for them and the slab. Atoms count as bonded within 1.22 times the sum of their covalent radii plus 0.1 Å, and hollows of different stacking aren't told apart. Wavenumbers are with the slab held still, so by the reduced mass the stretch of a bond to one of its atoms is too low, by up to about half where that atom is much the lighter.", "search": "The learned potential PET-MAD relaxed 112 starts, which were made by docking it at random sites. It then tried 96 changes to the lowest. Another learned potential relaxed 144 more starts. DFT relaxed 5 of the proposed structures.", "known_errors": ["Against 9 binding energies of H, O and small molecules on Ru, Rh and Ir, derived from measurements, the mean absolute error was 0.33 eV (29% of the mean size) in rev-vdW-DF2, 0.49 (43%) in r²SCAN+rVV10, 0.33 (29%) in optB88-vdW and 0.29 (25%) in RPBE. In rev-vdW-DF2, all of them were too strong. RPBE's error is mostly that of NH₃ and two alkanes, which it binds too weakly or not at all. In rev-vdW-DF2, 7 differences between them of over 0.2 eV (0.61 on average) were 25% off, and 100% had the right sign. So rev-vdW-DF2 missed our pass mark (0.2 eV and 25%, with differences under 50% off and 85% right in sign). Trends between faces are barely tested. No measured case had a halogen, a precursor or a large ligand, or was on Mo or a compound.", "A random 75 early fragments were searched again, about three times as hard and from another seed. In rev-vdW-DF2 that found a state over 0.1 eV lower (3% of a mean formation energy) in 6 of them, by at most 0.8 eV. The larger ones among them had had about 50 to 65 starts on PET-MAD, where later ones have 112."], "first_starts_that_became_something_else_on_PET-MAD": {"cyclo[C(CH2CH3)CCHCH2CH2]* + H*": 10, "cyclo[C(CH2CH3)CH2CH2CCH]* + H*": 2, "[CH3][CH2][C]12[CH][CH]1[CH2][CH2]2*": 2}, "formation_energy_eV": {"reaction": "7 CH4(g) → cyclo[C(CH2CH3)CH2CH2CHCH]* + 8.5 H2(g)", "rev-vdW-DF2": 4.16, "r²SCAN+rVV10": 4.62, "optB88-vdW": 4.32, "RPBE": 6.91, "range": "2.75 eV, 55% of their mean size (0.46 eV without RPBE)", "signs": "agree"}, "in_rev-vdW-DF2": {"bonded": "C to 1 Ru (×2); C to 2 Ru (×2); H to 1 Ru", "bonds_to_the_slab_Å": {"C8–Ru(s)": [2.17], "C9–Ru(s)": [2.18, 2.32], "C11–Ru(s)": [2.18, 2.41], "C13–Ru(s)": [2.35], "H15–Ru(s)": [1.84]}, "own_bonds_Å": {"C1–C5": 1.53, "C5–C8": 1.51, "C8–C9": 1.46, "C9–C11": 1.49, "C11–C13": 1.51, "C13–H15": 1.2, "C8–C16": 1.53, "C13–C16": 1.54}, "bader_charge_e": -0.4, "bader_charges_e": {"C1": 0.02, "C5": 0.05, "C8": -0.1, "C9": -0.23, "C11": -0.21, "C13": -0.04, "C16": 0.05}, "work_function_eV": {"clean": 5.2, "with_it": 4.04}, "d_band_centre_of_the_bonded_atoms_when_clean_eV": -1.38, "largest_move_of_a_slab_atom_Å": 0.12, "wavenumbers_cm-1": "64 87 121 128 178 216 234 253 310 359 391 423 489 580 679 715 741 789 844 889 905 937 945 954 1007 1022 1037 1073 1110 1151 1161 1184 1210 1220 1240 1276 1311 1355 1397 1413 1431 1438 1575 1983 2589 2734 2761 2853 2873 2901 2971 2979 2992 3010", "poses_and_their_eV_above_it_on_the_structures_mesh": [["C to 1 Ru (×2); C to 2 Ru (×2); H to 1 Ru", 0.0], ["C to 1 Ru (×2); C to 2 Ru (×2); H to 1 Ru", 0.02], ["C to 1 Ru (×2); C to 2 Ru (×2); H to 1 Ru (×2)", 0.2], ["C to 1 Ru (×2); C to 2 Ru; H to 1 Ru", 0.22], ["C to 1 Ru (×2); C to 3 Ru; H to 1 Ru", 0.27]], "structure_Å": "C1 0.00 0.00 3.36; H2 -0.70 0.00 2.51; H3 -0.41 -0.67 4.14; H4 0.02 1.02 3.77; C5 1.40 -0.44 2.92; H6 1.85 0.33 2.25; H7 2.06 -0.46 3.81; C8 1.44 -1.79 2.25; C9 2.65 -2.33 1.63; H10 3.64 -1.81 1.82; C11 2.61 -3.82 1.65; H12 3.56 -4.35 1.92; C13 1.38 -4.23 2.44; H14 1.56 -5.04 3.16; H15 0.51 -4.76 1.79; C16 0.77 -2.94 3.01; H17 -0.33 -2.93 2.95; H18 1.05 -2.86 4.08; Ru(s) 1.21 -1.77 0.09; Ru(s) 3.91 -1.79 -0.24; Ru(s) 3.91 -4.52 -0.25; Ru(s) 1.24 -4.54 0.11"}, "run_times": ["a search for a fragment's poses with the learned potential PET-MAD (74 atoms): 387 s on 16 vCPUs (AMD EPYC).", "relaxations with a learned potential, and not DFT (74 atoms): 26 s on one shared H100.", "rev-vdW-DF2 relaxation of a slab, 6 runs (56 to 74 atoms): 27 to 290 s each on 16 vCPUs (AMD EPYC, Intel Xeon).", "rev-vdW-DF2 single point on a slab, with a search for lower electronic states, 3 runs (56 to 74 atoms): 19 to 768 s each on 16 vCPUs (AMD EPYC, Intel Xeon).", "r²SCAN+rVV10 single point on a slab, with a search for lower electronic states, 2 runs (56 to 74 atoms): 107 to 309 s each on 16 vCPUs (AMD EPYC, Intel Xeon).", "optB88-vdW single point on a slab, with a search for lower electronic states, 2 runs (56 to 74 atoms): 68 to 132 s each on 16 vCPUs (Intel Xeon).", "RPBE single point on a slab, with a search for lower electronic states, 2 runs (56 to 74 atoms): 29 to 124 s each on 16 vCPUs (AMD EPYC, Intel Xeon).", "rev-vdW-DF2 force constants of an adsorbate by finite differences in the DFT code, 3 runs (74 atoms): 440 to 998 s each on 16 vCPUs (AMD EPYC, Intel Xeon)."]}